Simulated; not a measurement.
{"formula": "Li2Fe3PtO8", "space_group": "R-3m", "property": "Bader charges", "method": {"name": "r²SCAN+U (U = 2.5 eV on Fe), with Bader's analysis of the density", "program": "our DFT code", "known_error": "In our tests on over 100 crystals, our DFT code's and VASP's mean charges of an element differed by 0.01 e in the median, and by about 0.3 e at most, in perchlorates, where our DFT code's match a calculation with all the electrons."}, "notes": ["Sites are numbered by element in the order of the structure's list, and are given only where an element's atoms differ by 0.05 e or more.", "A Bader charge is not an oxidation state: in a salt it's usually smaller, and in an alloy it also counts how the atoms share the space.", "Our own script averages the atoms' charges, and gives any maximum of the density on a bond between two like atoms of a non-metal or metalloid to those atoms.", "Electrons between the atoms, as in an electride, count as an atom's unless the density has a maximum there.", "The values leave out spin–orbit coupling.", "The remaining notes are on the crystal's structure and ground state.", "r²SCAN+U can choose the wrong magnetic order, or give one to a crystal that really has none."], "caution": "The crystal's structure or ground state is in some doubt; see the notes after the results.", "values": {"mean_charges_e": {"Li": 0.91, "Fe": 1.92, "Pt": 1.64, "O": -1.15}, "charges_of_unlike_sites_e": {"O1": -1.22, "O2": -1.13}, "mean_basin_volumes_Å3": {"Li": 3.3, "Fe": 7.4, "Pt": 12.3, "O": 13.6}}, "structure": {"cell": {"a": 5.921, "c": 14.806}, "sites": [["Li", "6c", 0, 0, 0.3691], ["Fe", "9d", 0.5, 0, 0.5], ["Pt", "3a", 0, 0, 0], ["O", "6c", 0, 0, 0.2345], ["O", "18h", 0.1521, 0.8479, 0.0858]], "relaxed_in": "r²SCAN+U (U = 2.5 eV on Fe)", "starting_structure": "a calculated one, made by putting other elements into a structure from the Materials Project or the Crystallography Open Database and relaxing it with the learned potential PET-OMat"}, "ground_state": {"method": "r²SCAN+U", "program": "our DFT code", "energy_above_hull_meV_per_atom": 32, "magnetic_order": "ferromagnetic", "kind_of_order_is_decided_in_this_method": false}, "notes_on_the_results": {"notes": ["The remaining notes are on the crystal's structure and ground state.", "The magnetic order is undecided, since the lowest states are too close to rank with confidence.", "The ground state's Fermi level lies about 0.5 eV below a gap of about 1.1 eV, with 1 hole between them for every 14 atoms.", "The crystal comes out as a metal with its U, which suits insulators: a U favours moments, and an order of charges or orbitals that would open a gap can be missed."]}, "run_times": {"this_property": ["Our DFT code, r²SCAN+U single point with Bader charges (14 atoms, 784 k-points, spin-polarised): 65 s on 16 vCPUs (Intel Xeon)."]}}